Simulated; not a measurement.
{"property": "core-level binding energies and their shifts (XPS)", "surface": "bare NiSi(010), in the setting Pnma, whose b is the shortest axis", "species": "Co(CO)3(NO) (tricarbonyl(nitrosyl)cobalt), adsorbed whole. 1 of its O is bonded to 1 Si of the surface; 1 of its C is bonded to 1 Ni of the surface; its N is bonded to 1 Ni and 1 Si of the surface; its Co is bonded to 1 Ni and 1 Si of the surface. Within the slab 3 Ni–Si bonds opened.", "structure_from": "r²SCAN+rVV10 in our DFT code relaxed it, after a search with a learned potential. It's the lowest structure found in which the adsorbate stays whole, and its reactions, which may lead lower, weren't searched for. In that functional it lies at -3.06 eV from the clean slab and the free adsorbate.", "series": ["Core levels after adsorption of compounds of Co on bare NiSi(010), in the setting Pnma, whose b is the shortest axis, changing the ligands", "Core levels after adsorption of Co(CO)3(NO) on bare silicides and aluminides, changing the compound"], "slab": "The slab was cut from the bulk crystal, with 5 atomic layers. The lowest 2 are held at the bulk's places. Here its cell has 40 Ni, 40 Si, Co, 3 C, 4 O and N in all, on 1.13 nm², which makes 0.89 of the added species per nm². This five-layer slab takes a (1×2) distortion of up to 0.5 Å, which is calculated and not a measured one, and an adsorbate can change it. The clean face is metastable, as a rearranged form of a slab of 80 atoms lies about 0.1 eV lower in r²SCAN+rVV10.", "definition": "A binding energy is the energy that takes one electron out of that atom's core shell, with the other electrons relaxed and the nuclei held, as in the main line of an X-ray photoelectron spectrum (XPS). It counts from the Fermi level. For a shift from a gas, the clean face's work function is added. A shift is this line less the other, so that a positive one is a higher binding energy. Its initial-state part is the change in the depth of the shell's Kohn–Sham level without a hole, and its final-state part is the rest, which is negative where the hole is better screened. Satellites, multiplets and vibrations are left out.", "method": "Plane-wave PAW DFT in VASP 6.6.1, in r²SCAN, RPBE and PBEsol, all on that one structure, with a cutoff of 450 eV, real-space projectors, Gaussian smearing of 0.15 eV, a shifted 3×3 mesh, and the Coulomb kernel cut off across the vacuum. The PAW files are Ni, Si_GW, Co, C, O and N_GW. Each energy is the difference of two self-consistent total energies, with and without the hole (ΔSCF). The hole is spherical and has no spin, and the rest of the core is frozen. The runs have no spin. The electron goes to the Fermi level. Our own classical correction, for a charge and its mirror image with the calculated dipole, takes out the repulsion of the hole's periodic images. Charges are Bader's, from critic2, and count the hole's own. They're only a rough guide to a shift, since a hole makes its atom's basin swell, and the border between two atoms of one element moves easily. So a species' gain of Bader electrons overstates what the hole draws from the slab, most of all where its atom is bonded to the surface. A bond here is a distance within about 0.4 Å of the sum of two covalent radii.", "scale": "The calculation gives only differences, so each functional is made to match one measured line of each element, which no shift depends on: Co 2p3/2 at 778.06 eV from the Fermi level in CoTe₂ (as given by Shelke et al., 2025); O 1s at 539.9 eV in H2O gas (as given by Ozaki et al., 2016); N 1s at 405.52 eV in NH3 gas (as given by Jana and Herbert, 2023); C 1s at 290.84 eV in CH4 gas (as given by Wang and Chong, 2025); Ni 2p3/2 at 852.8 eV from the Fermi level in NiAl (as given by Hsu et al., 1988); Si 2p3/2 at 107.1 eV in SiH4 gas (our estimate from the 107.3 eV that Ozaki et al., 2016 give for Si 2p, which we take for the doublet's centre).", "known_errors": "Our lab check was on faces of metals, clean and with atoms or small molecules. r²SCAN missed 19 measured shifts of the substrate's own top atoms by 0.07 eV on average, or 20% of their mean size (RPBE by 0.06 eV and PBEsol by 0.06 eV), and by 0.1 at most, and had the right sign in 15 of the 15 of 0.2 eV or more. It missed 34 binding energies by 0.20 eV on average, or 0.05% (RPBE by 0.26 eV and PBEsol by 0.27 eV), and by 0.7 at most. In a change of those from one species or surface to another it missed by 0.29 eV, or 23% of the changes' mean size. That met our own marks. It had no case like this one, with such a species on this sort of substrate, so these values' errors may be larger. A transition metal's own line in a compound is less sure: r²SCAN missed 6 measured shifts of Ti, Cr, Fe and Co between gases by 0.45 eV on average, or 18% (HSE06 by 0.30 eV). The scale of Co and Ni is set in a metallic crystal, and carries over to other materials less well. On such scales r²SCAN's binding energies of gases were off from measurements by -0.1 to +0.1 eV for Sn, -1.2 to -0.3 eV for Ti, -1.1 to -0.3 eV for Cr, +0.3 to +0.4 eV for Fe and +0.2 to +0.9 eV for Co (at most 0.3%), and no other element was tested. A distance between such a line and another element's has that error too, and shifts between like compounds should be surer. On the molecules by which we chose the PAW files, r²SCAN's shifts differed on average from those of all-electron PySCF, whose whole core relaxes, by 0.04 eV for Co (5%; 2 molecules; 0.17 eV in the final-state part alone), 0.03 eV for O (2%; 8 molecules; 0.05 eV in the final-state part alone), 0.04 eV for N (1%; 8 molecules; 0.02 eV in the final-state part alone), 0.05 eV for C (1%; 10 molecules; 0.03 eV in the final-state part alone), 0.08 eV for Ni (8%; 3 molecules; 0.23 eV in the final-state part alone) and 0.18 eV for Si (7%; 6 molecules; 0.11 eV in the final-state part alone). In tests on Al, Cu or Ru, a line moved by 0.02 eV on average and 0.07 at most with the holes twice as far apart, at the same coverage (6 holes, in PBEsol); by 0.01 eV on average and 0.02 at most with a finer k-mesh (6 holes, in PBEsol); by 0.04 eV on average and 0.14 at most with a cutoff of 600 eV and exact projectors (6 holes, in r²SCAN). At the top of a tall species the holes' distance moved one by 0.11 eV. No thicker slab of a metal was tested. No shift of a surface species from a free molecule was checked against measurements, and such a one also has the error of the face's vacuum level. The lines are for this coverage, and include the field of the species in the other cells. In three PBEsol tests outside metals, a quarter of the coverage moved a line by 0.14 to 0.37 eV, or 14 to 27% of the species' change to the vacuum level. A line also depends on its structure: bonds 0.02 Å shorter moved one molecule's Hf 4f by 0.22 eV.", "doubts_on_the_structure": ["It counts as whole, but has 1 Co–N bond stretched by over 18%, and so has gone part of the way to a reaction."], "not_calculated": "The lines of 1 further sort of atom in or beside the species.", "substrate": {"about": "Its own lines are of a hole in a supercell of 96 atoms of the bulk crystal, at the slab's calculated lattice. The scales' crystals have lattices of their own, so even a pure metal's line can differ a little from the one that sets its scale.", "binding_energy_eV": {"Ni 2p3/2": {"r²SCAN": 853.74, "RPBE": 853.68, "PBEsol": 853.66}, "Si 2p3/2": {"r²SCAN": 99.57, "RPBE": 99.68, "PBEsol": 99.77}}, "clean_face's_work_function_eV": {"r²SCAN": 4.72, "RPBE": 4.54, "PBEsol": 4.73}, "work_function_with_the_species_in_r²SCAN_eV": 5.16}, "lines": [{"line": "Co 2p3/2", "atom": "Co1", "which_is": "Co in Co(CO)3(NO), bonded to 3 C and N, and to Si and Ni of the surface", "atoms_like_it_with_itself": 1, "bond_lengths_ang": {"C": [1.75, 1.79, 1.83], "N": [2.02], "surface Si": [2.44], "surface Ni": [2.63]}, "height_over_the_clean_face's_outermost_heavy_atom_ang": 1.9, "binding_energy_eV": {"r²SCAN": 779.71, "RPBE": 779.72, "PBEsol": 779.72}, "shifts": [{"from": "free Co(CO)3(NO)'s Co bonded to N and 3 C", "eV": {"r²SCAN": -3.34, "RPBE": -3.32, "PBEsol": -3.24}, "initial-state_part_in_r²SCAN_eV": -0.52, "final-state_part_in_r²SCAN_eV": -2.82}], "in_r²SCAN": {"bader_charge_without_and_with_the_hole_e": [0.52, 0.37], "species'_gain_of_bader_electrons_with_the_hole": 0.94, "correction_for_the_hole's_images_already_included_eV": -0.01}}, {"line": "O 1s", "atom": "O2", "which_is": "O in Co(CO)3(NO), bonded to N, and to Si of the surface", "atoms_like_it_with_itself": 1, "bond_lengths_ang": {"N": [1.5], "surface Si": [1.71]}, "height_over_the_clean_face's_outermost_heavy_atom_ang": 1.5, "binding_energy_eV": {"r²SCAN": 531.11, "RPBE": 531.08, "PBEsol": 531.25}, "shifts": [{"from": "free Co(CO)3(NO)'s O bonded to N", "eV": {"r²SCAN": -4.42, "RPBE": -4.5, "PBEsol": -4.42}, "initial-state_part_in_r²SCAN_eV": -2.18, "final-state_part_in_r²SCAN_eV": -2.24}], "in_r²SCAN": {"bader_charge_without_and_with_the_hole_e": [-0.97, -0.63], "species'_gain_of_bader_electrons_with_the_hole": 0.67, "correction_for_the_hole's_images_already_included_eV": 0.0}}, {"line": "N 1s", "atom": "N3", "which_is": "N in Co(CO)3(NO), bonded to O and Co, and to Si and Ni of the surface", "atoms_like_it_with_itself": 1, "bond_lengths_ang": {"O": [1.5], "Co": [2.02], "surface Si": [1.83], "surface Ni": [2.01]}, "height_over_the_clean_face's_outermost_heavy_atom_ang": 0.9, "binding_energy_eV": {"r²SCAN": 398.58, "RPBE": 398.62, "PBEsol": 398.86}, "shifts": [{"from": "free Co(CO)3(NO)'s N bonded to O and Co", "eV": {"r²SCAN": -5.21, "RPBE": -5.08, "PBEsol": -4.98}, "initial-state_part_in_r²SCAN_eV": -2.19, "final-state_part_in_r²SCAN_eV": -3.02}], "in_r²SCAN": {"bader_charge_without_and_with_the_hole_e": [-0.94, -0.9], "species'_gain_of_bader_electrons_with_the_hole": 0.8, "correction_for_the_hole's_images_already_included_eV": 0.0}}, {"line": "C 1s", "atom": "C4", "which_is": "C in Co(CO)3(NO), bonded to O and Co, and to Ni of the surface", "atoms_like_it_with_itself": 1, "bond_lengths_ang": {"O": [1.16], "Co": [1.83], "surface Ni": [2.0]}, "height_over_the_clean_face's_outermost_heavy_atom_ang": 2.1, "binding_energy_eV": {"r²SCAN": 285.9, "RPBE": 285.8, "PBEsol": 286.03}, "shifts": [{"from": "free Co(CO)3(NO)'s C bonded to O and Co", "eV": {"r²SCAN": -3.25, "RPBE": -3.17, "PBEsol": -3.09}, "initial-state_part_in_r²SCAN_eV": -0.08, "final-state_part_in_r²SCAN_eV": -3.17}], "in_r²SCAN": {"bader_charge_without_and_with_the_hole_e": [0.86, 0.22], "species'_gain_of_bader_electrons_with_the_hole": 0.97, "correction_for_the_hole's_images_already_included_eV": 0.0}}, {"line": "O 1s", "atom": "O5", "which_is": "O in Co(CO)3(NO), bonded to C", "atoms_like_it_with_itself": 1, "bond_lengths_ang": {"C": [1.16]}, "height_over_the_clean_face's_outermost_heavy_atom_ang": 2.8, "binding_energy_eV": {"r²SCAN": 531.69, "RPBE": 531.68, "PBEsol": 531.78}, "shifts": [{"from": "free Co(CO)3(NO)'s O bonded to C", "eV": {"r²SCAN": -3.67, "RPBE": -3.64, "PBEsol": -3.58}, "initial-state_part_in_r²SCAN_eV": -0.68, "final-state_part_in_r²SCAN_eV": -2.99}], "in_r²SCAN": {"bader_charge_without_and_with_the_hole_e": [-1.13, -0.74], "species'_gain_of_bader_electrons_with_the_hole": 0.85, "correction_for_the_hole's_images_already_included_eV": -0.01}}, {"line": "O 1s", "atom": "O6", "which_is": "O in Co(CO)3(NO), bonded to C", "atoms_like_it_with_itself": 2, "bond_lengths_ang": {"C": [1.14]}, "height_over_the_clean_face's_outermost_heavy_atom_ang": 3.4, "binding_energy_eV": {"r²SCAN": 532.72, "RPBE": 532.66, "PBEsol": 532.74}, "shifts": [{"from": "free Co(CO)3(NO)'s O bonded to C", "eV": {"r²SCAN": -2.64, "RPBE": -2.66, "PBEsol": -2.61}, "initial-state_part_in_r²SCAN_eV": -0.25, "final-state_part_in_r²SCAN_eV": -2.39}], "in_r²SCAN": {"bader_charge_without_and_with_the_hole_e": [-1.14, -0.72], "species'_gain_of_bader_electrons_with_the_hole": 0.8, "range_of_the_like_atoms'_initial-state_shifts_from_this_one_eV": [0.0, 0.27], "correction_for_the_hole's_images_already_included_eV": -0.03}}, {"line": "C 1s", "atom": "C7", "which_is": "C in Co(CO)3(NO), bonded to O and Co", "atoms_like_it_with_itself": 2, "bond_lengths_ang": {"O": [1.14], "Co": [1.75]}, "height_over_the_clean_face's_outermost_heavy_atom_ang": 2.7, "binding_energy_eV": {"r²SCAN": 286.4, "RPBE": 286.2, "PBEsol": 286.4}, "shifts": [{"from": "free Co(CO)3(NO)'s C bonded to O and Co", "eV": {"r²SCAN": -2.75, "RPBE": -2.78, "PBEsol": -2.71}, "initial-state_part_in_r²SCAN_eV": -0.09, "final-state_part_in_r²SCAN_eV": -2.66}], "in_r²SCAN": {"bader_charge_without_and_with_the_hole_e": [0.97, 0.35], "species'_gain_of_bader_electrons_with_the_hole": 0.89, "range_of_the_like_atoms'_initial-state_shifts_from_this_one_eV": [0.0, 0.07], "correction_for_the_hole's_images_already_included_eV": -0.01}}, {"line": "Ni 2p3/2", "atom": "Ni8", "which_is": "surface Ni bonded to 4 Si, and to N and Co of the species", "atoms_like_it_with_itself": 1, "bond_lengths_ang": {"Si": [2.28, 2.3, 2.31, 2.34], "species N": [2.01], "species Co": [2.63]}, "height_over_the_clean_face's_outermost_heavy_atom_ang": 0.0, "binding_energy_eV": {"r²SCAN": 853.11, "RPBE": 853.07, "PBEsol": 853.08}, "shifts": [{"from": "the substrate's own line", "eV": {"r²SCAN": -0.63, "RPBE": -0.61, "PBEsol": -0.59}, "initial-state_part_in_r²SCAN_eV": -0.53, "final-state_part_in_r²SCAN_eV": -0.1}], "in_r²SCAN": {"bader_charge_without_and_with_the_hole_e": [-0.28, 0.06], "correction_for_the_hole's_images_already_included_eV": 0.0}}, {"line": "Si 2p3/2", "atom": "Si9", "which_is": "surface Si bonded to 4 Ni and Si, and to N of the species", "atoms_like_it_with_itself": 1, "bond_lengths_ang": {"Ni": [2.26, 2.29, 2.31, 2.37], "Si": [2.54], "species N": [1.83]}, "height_over_the_clean_face's_outermost_heavy_atom_ang": 0.0, "binding_energy_eV": {"r²SCAN": 99.53, "RPBE": 99.61, "PBEsol": 99.71}, "shifts": [{"from": "the substrate's own line", "eV": {"r²SCAN": -0.04, "RPBE": -0.07, "PBEsol": -0.06}, "initial-state_part_in_r²SCAN_eV": -0.14, "final-state_part_in_r²SCAN_eV": 0.1}], "in_r²SCAN": {"bader_charge_without_and_with_the_hole_e": [1.04, 0.28], "correction_for_the_hole's_images_already_included_eV": 0.0}}, {"line": "Ni 2p3/2", "atom": "Ni10", "which_is": "surface Ni bonded to 4 Si, and to C of the species", "atoms_like_it_with_itself": 1, "bond_lengths_ang": {"Si": [2.24, 2.31, 2.33, 2.37], "species C": [2.0]}, "height_over_the_clean_face's_outermost_heavy_atom_ang": 0.1, "binding_energy_eV": {"r²SCAN": 853.27, "RPBE": 853.24, "PBEsol": 853.24}, "shifts": [{"from": "the substrate's own line", "eV": {"r²SCAN": -0.47, "RPBE": -0.44, "PBEsol": -0.42}, "initial-state_part_in_r²SCAN_eV": -0.42, "final-state_part_in_r²SCAN_eV": -0.05}], "in_r²SCAN": {"bader_charge_without_and_with_the_hole_e": [-0.29, 0.04], "correction_for_the_hole's_images_already_included_eV": 0.0}}, {"line": "Si 2p3/2", "atom": "Si11", "which_is": "surface Si bonded to 4 Ni, and to O of the species", "atoms_like_it_with_itself": 1, "bond_lengths_ang": {"Ni": [2.24, 2.28, 2.31, 2.63], "species O": [1.71]}, "height_over_the_clean_face's_outermost_heavy_atom_ang": 0.2, "binding_energy_eV": {"r²SCAN": 100.0, "RPBE": 100.04, "PBEsol": 100.13}, "shifts": [{"from": "the substrate's own line", "eV": {"r²SCAN": 0.43, "RPBE": 0.36, "PBEsol": 0.37}, "initial-state_part_in_r²SCAN_eV": 0.33, "final-state_part_in_r²SCAN_eV": 0.1}], "in_r²SCAN": {"bader_charge_without_and_with_the_hole_e": [1.25, 0.55], "correction_for_the_hole's_images_already_included_eV": 0.0}}], "agreement_of_the_functionals": {"shifts_whose_sign_they_agree_on": 10, "shifts_whose_sign_they_disagree_on": 0, "other_shifts_within_0.1_eV_of_zero_in_one_or_more": 1, "their_mean_span": "0.09 eV, or 4% of the shifts' mean size"}, "clean_face's_top_atoms'_binding_energies_in_r²SCAN_eV": ["Si bonded to 4 Ni and Si, 0.0 Å deep: 98.99", "Ni bonded to 4 Si, 0.0 Å deep: 852.90", "Si bonded to 5 Ni, 0.0 Å deep: 99.49", "Ni bonded to 5 Si, 0.1 Å deep: 852.82", "Ni bonded to 6 Si, 1.4 Å deep: 853.49", "Si bonded to 6 Ni and Si, 1.7 Å deep: 99.35", "Ni bonded to 6 Si, 2.0 Å deep: 853.55"], "structure": {"about": "In Å, with z along the outward normal. The atoms with lines are numbered, and the rest of the species and the slab's nearest atoms follow.", "cell_ang": [[10.179, 0.0, 0.0], [0.0, 11.095, 0.0], [0.0, 0.0, 21.0]], "atoms": ["Co1 0.00 0.00 0.00", "O2 2.78 1.34 -0.38", "N3 1.45 1.02 -0.98", "C4 -1.04 -1.50 0.21", "O5 -1.61 -2.23 0.91", "O6 -1.53 1.93 1.52", "C7 -0.94 1.19 0.88", "Ni8 1.68 -0.77 -1.88", "Si9 0.90 2.50 -1.90", "Ni10 -0.79 -1.66 -1.76", "Si11 3.55 0.57 -1.69", "C 1.20 -0.57 1.20", "O 1.93 -0.90 2.00", "Ni 4.27 -1.54 -1.95", "Si 1.00 -3.01 -1.84", "Ni -0.80 3.98 -1.97", "Ni 4.41 1.82 -3.39", "Si 0.15 -0.36 -3.51", "Ni 1.73 4.63 -2.00", "Si 2.68 -2.12 -3.44", "Ni -0.69 1.83 -3.44", "Si -1.57 0.52 -1.79", "Si -2.35 -2.14 -3.42", "Ni 1.86 1.18 -3.61", "Si 2.74 3.32 -3.44", "Ni -0.69 -3.65 -3.44", "Si 5.31 -0.32 -3.47", "Ni -3.35 -0.89 -1.90", "Si 6.01 2.56 -1.80", "Si 0.88 2.47 -5.16", "Si 0.16 5.28 -3.47", "Ni 1.77 -0.89 -5.16", "Ni -0.80 -1.59 -5.16", "Ni 4.28 3.99 -1.93", "Si 3.48 0.61 -5.15", "Si -1.63 6.09 -1.85"]}, "run_times": ["the ground state of a slab in VASP, in PBEsol and then RPBE and then r²SCAN (89 atoms): 2,030 s on 16 vCPUs (AMD EPYC).", "a core hole of a slab in VASP, in PBEsol and then RPBE and then r²SCAN, 11 runs (89 atoms): 1,513 to 3,612 s each on 16 vCPUs (AMD EPYC, Intel Xeon)."]}